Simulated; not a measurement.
{"film": "amorphous In–Ga oxide (In:Ga = 2:1)", "defect": "an oxygen vacancy", "method": "Plane-wave PAW DFT in VASP 6.6.1, with the potentials In_d, Ga_d_GW, Zn, O and H, at 450 eV, in a periodic amorphous cell of about 72 metal atoms, made self-consistent at the one k-point (¼, ¼, ¼). Each run begins with a rough one in PBEsol, which in a charged cell gives a BRMIX warning, as it starts from neutral atoms. Every run is a single point at a structure that r²SCAN relaxed in our DFT code, in a cell that a learned potential had quenched. A defect's structure is a minimum from a search about one site. It needn't be the lowest there, nor its charge the stable one. The cell has one defect for about 100 O, and a uniform background cancels any charge. Its O are matched to the perfect film's by the least movement, which also names any vacant site, and a distance from the defect is from the nearest of that site and its H. r²SCAN and LAK are meta-GGAs, and HSE06 is a screened hybrid. A shift is a core electron's binding energy, as XPS sees it, less its element's mean in the perfect cell. An initial-state shift has no hole, and is that of the depth of r²SCAN's 1s level, for the metals too. A shift with the hole comes from the cost in total energy of taking an electron from one atom's O 1s, In 3d, Ga 2p or Zn 2p shell and out of the cell, while the valence electrons relax, without spin, and the atoms and the other core electrons are held. That cost less the 1s level's depth is set against its mean over eight O, or two atoms of that metal, drawn at random from the perfect cell, and the difference is added to the initial-state shift. A defect's cell is aligned with the perfect one on the levels of the half of the atoms that lie furthest from the defect. The atoms described are any hydroxyl's O, the nearest metal to any H on metal and, where electrons are trapped, the nearby metal or pair of metals whose spheres gain most s electrons in r²SCAN. Beside an H, those must also match the metals that hold the electrons in our DFT code. If that leaves no O or no metal, the most changed one is added, which is that within 4 Å whose 1s level the defect moves most, up or down. In, Ga and Zn count as bonded to O within 2.65, 2.35 and 2.5 Å, and to H within 2.45, 2.2 and 2.25, and H to O within 1.3.", "film's_making": "The film is modelled by 8 cubic, periodic and stoichiometric cells of 180 atoms, with no surface and no hydrogen of their own. A learned potential cooled each from a melt, at 10 K/ps from 1,900 to 700 K, at no pressure. r²SCAN relaxed the cells to zero pressure, though a cube keeps a shear stress of about 1 GPa, and aged them: it put a vacancy (neutral, and +2) or a proton at each O, or a hydride beside each metal atom, relaxed, undid that and relaxed again, and kept any form that was over 0.04 eV lower with no O–O or metal–metal bond. A wider search can still find lower ones. A sputtered or ALD film isn't made so, and its structure may differ.", "known_errors": "An initial-state shift can have the wrong sign beside a defect: in our first 450 or so defects, r²SCAN's hole added 0.4 to 1.0 eV at a hydroxyl, and took 0.3 to 1.0 eV from a metal with trapped electrons, 0.2 ± 0.1 from a hydride's metal and 0.1 ± 0.2 from an O beside a vacancy. Beside a charged defect that was alone, with no free carriers, the shifts would be roughly 0.2 eV higher for each positive charge and lower for each negative one, which can be 100% of them, and that isn't added. The few drawn atoms leave the zero of the shifts with a hole unsure by about 0.04 eV, or 8% of a shift of 0.5 eV. In five defects' cells, a cutoff of 600 eV or four k-points moved r²SCAN's shifts by at most 0.01 eV, or 2% of their mean size. Between gases, such shifts were within about 5% of those of PySCF with all electrons, though each metal had only two or three gases. No larger cell was tried, and no second code has repeated a film.", "lab_check": "Against hydroxyls' measured O 1s shifts in eight crystalline hydroxides and oxyhydroxides, r²SCAN's were 14% (0.16 eV) off on average, mostly too small, which passes our bar of 25%. LAK's and HSE06's were 12% off. In amorphous InGaZnO₄, ZnGa₂O₄ and ZnAl₂O₄, seven separations of O 1s from a metal's line, less the same in that metal's own oxide, were 92% (0.23 eV) off in r²SCAN, which misses that bar, though the sources themselves scatter by 0.1 to 0.3 eV. The shifts of metal–metal bonds in GaSe and InSe had the right sign and were 33% too small, but are too few for a test. No shift at a vacancy or a hydride was checked.", "series": "XPS shifts: oxygen vacancies in amorphous In–Ga oxide (In:Ga = 2:1)", "cell": {"name": "cell 6, site 137", "atoms_with_no_defect": "In48 Ga24 O108", "side_Å": 13.28, "film's_density_g/cm³": 6.44}, "charge": "+2", "metals_about_the_vacant_site_in_the_perfect_film": "In2Ga", "atoms_within_4_Å_of_the_defect_or_described_below,_by_their_numbers_in_this_cell,_xyz_in_Å": "the vacant site: 0.00 0.00 0.00; Ga 55: 0.78 -0.65 1.65; O 149: 0.56 -1.98 0.32; O 138: 0.11 1.04 2.14; O 161: 2.28 0.87 -0.05; In 28: 1.36 1.13 -1.81; O 156: 0.17 -0.51 -2.47; In 14: -0.46 2.65 0.88; O 123: 0.10 2.77 -1.11; O 154: -0.51 -1.49 2.73; O 122: -2.37 2.16 0.14; In 1: 0.78 -2.57 -1.77; O 167: 2.55 -0.90 2.04; O 100: 2.64 -1.74 -1.56; O 124: -2.48 0.91 -2.36; In 47: -1.86 -1.10 -2.85; In 31: 3.51 -0.90 0.13; O 129: -3.21 -1.43 -1.20; In 6: -3.63 0.58 -0.53; O 98: -3.40 -0.19 1.56; In 45: -1.88 -0.02 3.27; Ga 54: 0.89 -3.69 1.01", "about_this_form": ["The film doesn't go back once this defect is undone, so its changes include a lasting rearrangement."], "atoms": [{"line": "O 1s of atom 100", "is": "the most changed O within 4 Å", "neighbours_(and_how_many_O_each_metal_has)": "Ga at 1.81 Å (4 O), In at 2.05 Å (6 O), In at 2.08 Å (6 O)", "from_the_defect_Å": 3.52, "in_the_perfect_film": "Ga at 1.90 Å (4 O), In at 2.12 Å (6 O), In at 2.17 Å (6 O), In at 2.26 Å (6 O)", "moved_from_there_Å": 0.48, "initial-state_shift_in_r²SCAN_eV": -0.59, "of_which_the_change_from_the_perfect_film_eV": -0.81, "shift_with_the_hole_eV": {"r²SCAN": -0.3, "LAK": -0.32, "HSE06": -0.32}}, {"line": "Ga 2p of atom 55", "is": "the most changed metal within 4 Å", "neighbours": "O at 1.83, 1.88, 1.89 and 1.89 Å; nearest metal Ga at 3.10 Å", "from_the_defect_Å": 1.94, "in_the_perfect_film": "O at 1.82, 1.84, 1.84 and 1.86 Å; nearest metal Ga at 3.24 Å", "moved_from_there_Å": 0.9, "initial-state_shift_in_r²SCAN_eV": 0.16, "of_which_the_change_from_the_perfect_film_eV": 0.52, "shift_with_the_hole_eV": {"r²SCAN": 0.16, "LAK": 0.16, "HSE06": 0.17}}], "other_atoms_within_4_Å": {"columns": "the atom (and its neighbours), its distance from the defect in Å, its initial-state shift in r²SCAN, and the change in that from the perfect film, in eV", "rows": ["O 149 (InGa2) 2.08 -0.01 0.38", "O 138 (In3Ga) 2.39 0.48 0.31", "O 161 (In3) 2.44 -0.11 0.28", "In 28 (5 O, was 6 O) 2.53 0.28 0.33", "O 156 (In4, was In3) 2.53 0.21 0.30", "In 14 (5 O) 2.83 0.13 0.00", "O 123 (In4) 2.99 0.27 -0.42", "O 154 (InGa2) 3.15 0.05 -0.15", "O 122 (In2Ga, was In3Ga) 3.21 -0.33 -0.46", "In 1 (6 O) 3.22 -0.40 -0.15", "O 167 (In2Ga) 3.39 -0.27 -0.24", "O 124 (In4) 3.55 -0.04 0.01", "In 47 (6 O, was 5 O) 3.58 -0.17 -0.09", "In 31 (6 O) 3.63 -0.70 -0.16", "O 129 (In4) 3.71 -0.53 -0.12", "In 6 (6 O) 3.72 -0.26 -0.16", "O 98 (In4) 3.74 -0.11 -0.16", "In 45 (6 O) 3.77 -0.12 -0.03", "Ga 54 (4 O, was 5 O) 3.93 0.10 0.29"]}, "initial-state_shifts_in_r²SCAN_of_the_cell's_107_O": {"mean_change_from_the_perfect_film_of_the_12_within_4_Å_eV": -0.09, "greatest_eV": {"here": 0.86, "at_the_same_sites_in_the_perfect_film": 0.8}, "number_over_+0.8_eV": {"here": 1, "at_the_same_sites_in_the_perfect_film": 0}}, "rough_addition_to_the_shifts_beside_the_defect_if_it_were_alone,_with_no_background_or_free_carriers,_as_a_point_charge_in_the_film's_calculated_static_permittivity_eV": 0.34, "mean_seconds_for_one_hole_on_16_vCPUs,_with_the_last_two_starting_from_r²SCAN's_orbitals": {"the start in PBEsol": 224, "r²SCAN": 366, "LAK": 561, "HSE06": 2120}, "run_times": ["r²SCAN ground state, with core levels and field gradients, in VASP, 2 runs (179 to 180 atoms): 447 to 545 s each on 16 vCPUs (AMD EPYC, Intel Xeon).", "single points with a core hole in r²SCAN, then LAK, then HSE06, in VASP, 2 runs (179 atoms): 2,660 to 3,885 s each on 16 vCPUs (AMD EPYC).", "LAK ground state, with core levels and field gradients, in VASP (179 atoms): 666 s on 16 vCPUs (AMD EPYC).", "HSE06 ground state, with core levels and field gradients, in VASP (179 atoms): 2,881 s on 16 vCPUs (Intel Xeon)."]}